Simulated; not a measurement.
{"formula": "SrMgPt2In", "space_group": "I-4m2", "property": "plasma frequency and Fermi velocity", "method": {"name": "r²SCAN", "program": "The DFT code and BoltzTraP2 26.3.1", "known_error": "In our tests on 28 metals, its plasma frequencies missed the measured ones by 13% in the median and were mostly too high, most of all in the magnets Fe and FeSn, at 1.7 and 2.6 times the measured."}, "notes": ["BoltzTraP2 interpolated the bands from 180 irreducible k-points. The sums over the Fermi surface are at 300 K, without spin–orbit coupling. The plasma frequency is Drude's, unscreened. All electrons are taken to have one mean free path λ, which isn't calculated. Correlations that make electrons heavier are left out."], "values": {"plasma_frequency_eV": 5.25, "rms_fermi_velocity_1e5_m_per_s": 7.76, "resistivity_times_mean_free_path_1e-16_ohm_m2": 14.5, "lowest_plasma_frequency_eV": 4.91, "highest_plasma_frequency_eV": 5.88, "resistivity_times_mean_free_path_along_best_axis_1e-16_ohm_m2": 12.9, "resistivity_times_mean_free_path_along_worst_axis_1e-16_ohm_m2": 15.5}, "structure": {"cell": {"a": 4.321, "c": 11.927}, "sites": [["Sr", "2a", 0, 0, 0], ["Mg", "2c", 0, 0.5, 0.25], ["Pt", "4e", 0, 0, 0.3896], ["In", "2d", 0, 0.5, 0.75]], "relaxed_in": "r²SCAN", "starting_structure": "a calculated one from the Alexandria database"}, "ground_state": {"method": "r²SCAN", "program": "dft", "energy_above_hull_meV_per_atom": 34, "magnetic_order": "none"}, "notes_on_the_results": {"notes": ["The plasma frequency is 4.91 eV in the ab plane and 5.88 along c, with a root mean square of 5.25. On their own k-mesh, these sums have 0.39 states per eV and atom at the Fermi level.", "The resistivity times λ is 15.5 × 10⁻¹⁶ Ω m² in the ab plane and 12.9 along c, with a harmonic mean of 14.5."]}, "run_times": {"this_property": ["r²SCAN single point with band energies, 3 runs (5 atoms, 400 k-points): from 15 s (bands at 87 k-points) to 26 s (bands at 320 k-points) on 4 vCPUs (AMD EPYC), summing to 62 s.", "BoltzTraP2, band interpolation and Boltzmann transport, 2 runs (5 atoms, 5 bands): 11 s (87 irreducible k-points) and 11 s (180 irreducible k-points) on 4 vCPUs (AMD EPYC).", "Together these used 5.6 vCPU-minutes."]}}